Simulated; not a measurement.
{"material": "amorphous Ta₀.₆La₀.₄O₂.₁ on Si", "family": "amorphous insulators on silicon, germanium and other cubic channels", "design": {"channel": "Si", "host": "Ta", "guest": "La", "share": 0.4, "nitrogen": 0}, "what": "one periodic stack of amorphous Ta₀.₆La₀.₄O₂.₁ and Si(001), with two interfaces", "formula": "La14Ta20O87Si88", "method": "A stack is periodic, with two abrupt interfaces on Si(001), and has no native oxide, interlayer, hydrogen or fixed charge. The insulator has just enough extra anions to take the electrons of the faces' cut bonds. The insulator was melted and quenched between the faces by the learned potential PET-MAD, with every mass set to 25 u, under restraints that keep the channel whole, its back bonds free of anions, the anions apart and the film unpolarised. Then r²SCAN relaxed it for up to about eight steps at one k-point, with the channel's inner planes held, and lined up the two sides by the potentials at their atoms. The insulator's edges are medians over 6 cells of the glass alone, which PET-MAD quenched and r²SCAN relaxed. They are from PBE0 with 1/ε∞ of exact exchange, in one snapshot of PET-MAD's zero-point and 300 K vibrations. The channel's edges are HSE06's at r²SCAN's lattice, with the valence edge raised as spin–orbit coupling raises r²SCAN's. The code is our DFT code, but for the channel's lattice and spin–orbit shift and the glass's ε∞, which are VASP's.", "check_against_measurements": {"summary": "This method failed its check, against internal photoemission from one group on 12 channels and photoemission from seven groups on silicon. Between channels, a change in the insulator's conduction edge over the channel's valence edge was 0.68 eV off (root mean square), where 0.5 was allowed and predicting no change gives 0.70. A change of insulator was 0.69 eV off for electrons, against 0.64, and 0.87 for holes, against 0.92. Without silica, both were about twice as far off as predicting no change. Against internal photoemission, the conduction edges of insulators other than silica lay 0.5 eV too low on silicon, on average, and 0.5 eV too high on germanium. Barriers for holes were 0.7 eV too high on average, and Al₂O₃'s and HfO₂'s on silicon 0.9 to 2.3 eV too high. Nine of the alloy channels weren't compared, SiGe among them. The channel's gap, which the barrier for electrons subtracts, is unchecked, as are the density, the permittivity and the bonds.", "properties": {}}, "caveats": ["The potential feels no long-range field, and it sets where the ions near the interface end up, and so the interface's dipole. Melting eight pairs again in r²SCAN moved their mean barriers by up to 0.7 eV, and the standard errors leave that out.", "A stack has a gap if r²SCAN gives it over 0.3 eV at its one k-point. The others are averaged in, and the mean is unsound if they are the majority.", "By our own rule, a cell is partly crystallised if its cations' strongest Bragg peak is over half a perfect crystal's. Glassy ones have 0.15 to 0.4 of it, and some lie between.", "The hybrid's gaps of these glasses can miss those of real films by about 2 eV either way. Silica's is 9.9 eV against a measured 8.9 (Afanas'ev and Stesmans, 2000)."], "against_photoemission": "This very pair wasn't compared. In the check's Ta₂O₅ on Si, the barrier for holes is 0.53 eV above one group's measured value. This design may miss by another amount.", "this_stack": {"electron_barrier_ev": 1.292, "hole_barrier_ev": 3.456, "r2scan_gap_at_one_k_point_ev": 1.177}, "mean_of_all_stacks": {"electron_barrier_ev": 1.12, "hole_barrier_ev": 3.628, "percent_with_a_gap": 90.0}, "partly_crystallised": false, "strongest_bragg_peak_of_the_cations": 0.239, "mean_atom_of_the_channel_faces": {"bonds_to_insulator_anions": 2.0, "bonds_to_insulator_cations": 0.0, "bonds_along_the_face": 0.0, "share_with_under_four_bonds": 0.0}, "largest_force_left_ev_angstrom": 0.404, "quench_ps": 14.1, "structure_from_learned_potential": {"lattice_angstrom": [[10.88, 0.0, 0.0], [0.0, 10.88, 0.0], [0.0, 0.0, 32.093]], "sites_fractional": [["Si", 0.9829, 0.974, 0.4268], ["Si", 0.2559, 0.2806, 0.4267], ["Si", 0.018, 0.5184, 0.4226], ["Si", 0.2417, 0.7209, 0.4249], ["Si", 0.5216, 0.0271, 0.423], ["Si", 0.7259, 0.2336, 0.4241], ["Si", 0.4802, 0.4689, 0.4259], ["Si", 0.772, 0.7694, 0.4255], ["Si", 0.1243, 0.3788, 0.3795], ["Si", 0.3698, 0.1325, 0.3847], ["Si", 0.1308, 0.8716, 0.3851], ["Si", 0.3833, 0.6195, 0.3824], ["Si", 0.6199, 0.3703, 0.3805], ["Si", 0.8788, 0.1252, 0.3848], ["Si", 0.6278, 0.8776, 0.3831], ["Si", 0.8742, 0.6275, 0.3818], ["Si", 0.9991, 0.2491, 0.3398], ["Si", 0.2506, 0.0013, 0.3415], ["Si", 0.003, 0.7513, 0.3398], ["Si", 0.2527, 0.5029, 0.3385], ["Si", 0.4954, 0.2474, 0.3385], ["Si", 0.753, 0.0012, 0.34], ["Si", 0.5028, 0.7516, 0.3404], ["Si", 0.749, 0.4993, 0.34], ["Si", 0.125, 0.125, 0.2966], ["Si", 0.375, 0.375, 0.2966], ["Si", 0.125, 0.625, 0.2966], ["Si", 0.375, 0.875, 0.2966], ["Si", 0.625, 0.125, 0.2966], ["Si", 0.875, 0.375, 0.2966], ["Si", 0.625, 0.625, 0.2966], ["Si", 0.875, 0.875, 0.2966], ["Si", 0.0, 0.0, 0.2542], ["Si", 0.25, 0.25, 0.2542], ["Si", 0.0, 0.5, 0.2542], ["Si", 0.25, 0.75, 0.2542], ["Si", 0.5, 0.0, 0.2542], ["Si", 0.75, 0.25, 0.2542], ["Si", 0.5, 0.5, 0.2542], ["Si", 0.75, 0.75, 0.2542], ["Si", 0.125, 0.375, 0.2119], ["Si", 0.375, 0.125, 0.2119], ["Si", 0.125, 0.875, 0.2119], ["Si", 0.375, 0.625, 0.2119], ["Si", 0.625, 0.375, 0.2119], ["Si", 0.875, 0.125, 0.2119], ["Si", 0.625, 0.875, 0.2119], ["Si", 0.875, 0.625, 0.2119], ["Si", 0.0, 0.25, 0.1695], ["Si", 0.25, 0.0, 0.1695], ["Si", 0.0, 0.75, 0.1695], ["Si", 0.25, 0.5, 0.1695], ["Si", 0.5, 0.25, 0.1695], ["Si", 0.75, 0.0, 0.1695], ["Si", 0.5, 0.75, 0.1695], ["Si", 0.75, 0.5, 0.1695], ["Si", 0.125, 0.125, 0.1271], ["Si", 0.375, 0.375, 0.1271], ["Si", 0.125, 0.625, 0.1271], ["Si", 0.375, 0.875, 0.1271], ["Si", 0.625, 0.125, 0.1271], ["Si", 0.875, 0.375, 0.1271], ["Si", 0.625, 0.625, 0.1271], ["Si", 0.875, 0.875, 0.1271], ["Si", 0.0032, 0.0016, 0.0834], ["Si", 0.2489, 0.2469, 0.0842], ["Si", 0.0032, 0.498, 0.0842], ["Si", 0.2515, 0.7467, 0.0833], ["Si", 0.5023, 0.9998, 0.0858], ["Si", 0.7507, 0.2465, 0.0841], ["Si", 0.5024, 0.5008, 0.085], ["Si", 0.7497, 0.7463, 0.0861], ["Si", 0.1239, 0.3691, 0.0403], ["Si", 0.3766, 0.1195, 0.0431], ["Si", 0.1291, 0.8756, 0.0406], ["Si", 0.3854, 0.6256, 0.0407], ["Si", 0.6255, 0.3747, 0.0429], ["Si", 0.8763, 0.1247, 0.04], ["Si", 0.623, 0.8689, 0.0453], ["Si", 0.8737, 0.6231, 0.0438], ["Si", 0.9755, 0.2686, 0.9949], ["Si", 0.2814, 0.9732, 0.9984], ["Si", 0.972, 0.7735, 0.0037], ["Si", 0.2758, 0.4782, 0.0032], ["Si", 0.4796, 0.2686, 0.0029], ["Si", 0.7637, 0.9721, 0.0044], ["Si", 0.4943, 0.7689, 0.9966], ["Si", 0.7699, 0.4791, 0.0017], ["La", 0.4123, 0.8606, 0.6753], ["Ta", 0.8705, 0.472, 0.5982], ["O", 0.7713, 0.6067, 0.5749], ["O", 0.2706, 0.7309, 0.5625], ["O", 0.5541, 0.5032, 0.4674], ["O", 0.8736, 0.3773, 0.9895], ["O", 0.3675, 0.3639, 0.9861], ["O", 0.5254, 0.6504, 0.5517], ["O", 0.2217, 0.5382, 0.9606], ["O", 0.5183, 0.8352, 0.8237], ["O", 0.7483, 0.3829, 0.6215], ["Ta", 0.1232, 0.6325, 0.9223], ["O", 0.0832, 0.8398, 0.7392], ["Ta", 0.0653, 0.3879, 0.6924], ["O", 0.4677, 0.0881, 0.7959], ["O", 0.6339, 0.9832, 0.8781], ["Ta", 0.5157, 0.2433, 0.7606], ["O", 0.0565, 0.5512, 0.7249], ["O", 0.9063, 0.386, 0.5505], ["O", 0.0217, 0.7112, 0.9607], ["O", 0.8765, 0.0898, 0.6318], ["O", 0.9559, 0.3104, 0.7251], ["La", 0.1603, 0.592, 0.5129], ["O", 0.3162, 0.9484, 0.8523], ["O", 0.7563, 0.2107, 0.9068], ["Ta", 0.9808, 0.7062, 0.7371], ["O", 0.8751, 0.094, 0.8371], ["La", 0.8242, 0.1744, 0.7716], ["O", 0.9224, 0.0512, 0.5447], ["O", 0.2522, 0.7267, 0.807], ["O", 0.9831, 0.4483, 0.6454], ["O", 0.17, 0.2555, 0.4671], ["Ta", 0.3036, 0.1632, 0.6743], ["O", 0.0274, 0.0217, 0.4734], ["O", 0.0489, 0.7427, 0.6606], ["Ta", 0.7291, 0.8984, 0.7306], ["O", 0.0938, 0.4575, 0.8111], ["O", 0.1302, 0.6169, 0.4355], ["La", 0.8548, 0.8802, 0.8477], ["O", 0.7545, 0.7142, 0.8823], ["O", 0.0489, 0.7783, 0.5126], ["O", 0.3853, 0.8695, 0.9864], ["O", 0.2486, 0.4293, 0.7047], ["O", 0.2148, 0.0058, 0.6901], ["O", 0.7886, 0.8546, 0.6084], ["O", 0.0166, 0.2248, 0.9486], ["La", 0.9763, 0.2464, 0.4921], ["O", 0.4873, 0.5699, 0.8945], ["O", 0.8599, 0.017, 0.7193], ["O", 0.4, 0.3013, 0.6546], ["O", 0.8669, 0.8719, 0.9896], ["O", 0.1355, 0.1955, 0.7887], ["O", 0.0398, 0.6016, 0.5828], ["La", 0.7395, 0.5148, 0.4952], ["O", 0.7141, 0.53, 0.9588], ["Ta", 0.3908, 0.6117, 0.5887], ["Ta", 0.1181, 0.2979, 0.8341], ["O", 0.6271, 0.1274, 0.438], ["O", 0.4136, 0.6168, 0.7203], ["O", 0.6856, 0.0189, 0.9637], ["Ta", 0.658, 0.7539, 0.5822], ["O", 0.2923, 0.7372, 0.4725], ["O", 0.5669, 0.7276, 0.9555], ["O", 0.3981, 0.3495, 0.7859], ["Ta", 0.0666, 0.936, 0.5291], ["O", 0.106, 0.1603, 0.8772], ["O", 0.6364, 0.875, 0.5444], ["O", 0.7817, 0.3, 0.4658], ["O", 0.2386, 0.0412, 0.9568], ["O", 0.6612, 0.1106, 0.5893], ["O", 0.9163, 0.9938, 0.9074], ["O", 0.4602, 0.9667, 0.4632], ["O", 0.6074, 0.9415, 0.6939], ["O", 0.1408, 0.2415, 0.6681], ["O", 0.2679, 0.3366, 0.863], ["O", 0.4725, 0.5269, 0.6346], ["Ta", 0.4807, 0.9979, 0.8442], ["O", 0.977, 0.4738, 0.4699], ["La", 0.9003, 0.5325, 0.8495], ["O", 0.5307, 0.7708, 0.6201], ["O", 0.6442, 0.1797, 0.7242], ["La", 0.2491, 0.2235, 0.9265], ["La", 0.2618, 0.5228, 0.7756], ["O", 0.4153, 0.0633, 0.6454], ["Ta", 0.6426, 0.6136, 0.9119], ["O", 0.5263, 0.2131, 0.9583], ["La", 0.0071, 0.9583, 0.6721], ["Ta", 0.6249, 0.1139, 0.9195], ["Ta", 0.4851, 0.7353, 0.7766], ["La", 0.6129, 0.2143, 0.6519], ["O", 0.3667, 0.1635, 0.728], ["O", 0.0833, 0.922, 0.8244], ["O", 0.2537, 0.7332, 0.902], ["Ta", 0.125, 0.7254, 0.6101], ["O", 0.3078, 0.4928, 0.5619], ["O", 0.0404, 0.7224, 0.8717], ["O", 0.6357, 0.7469, 0.7512], ["O", 0.8745, 0.875, 0.4368], ["O", 0.4622, 0.5836, 0.8031], ["O", 0.9447, 0.3129, 0.8505], ["O", 0.7276, 0.9627, 0.7845], ["La", 0.4123, 0.8637, 0.5178], ["Ta", 0.4128, 0.4716, 0.6865], ["O", 0.2815, 0.6797, 0.6367], ["O", 0.0719, 0.8867, 0.5915], ["Ta", 0.1876, 0.811, 0.8509], ["O", 0.7003, 0.4801, 0.875], ["O", 0.2267, 0.9789, 0.5285], ["Ta", 0.9302, 0.1516, 0.89], ["O", 0.918, 0.6908, 0.7899], ["O", 0.8462, 0.7745, 0.7079], ["O", 0.7355, 0.7011, 0.4682], ["O", 0.3632, 0.381, 0.4397], ["O", 0.4719, 0.1413, 0.8843], ["La", 0.5044, 0.409, 0.8499], ["O", 0.0474, 0.4963, 0.9009], ["Ta", 0.8014, 0.0203, 0.5877], ["O", 0.6354, 0.2791, 0.8006], ["O", 0.5296, 0.3827, 0.7155], ["O", 0.3852, 0.8547, 0.748], ["La", 0.2242, 0.0009, 0.7688]]}, "structure_after_r2scan": {"lattice_angstrom": [[10.88, 0.0, 0.0], [0.0, 10.88, 0.0], [0.0, 0.0, 32.093]], "sites_fractional": [["Si", 0.9757, 0.9755, 0.4248], ["Si", 0.255, 0.28, 0.4245], ["Si", 0.0157, 0.5185, 0.4197], ["Si", 0.2357, 0.7237, 0.4237], ["Si", 0.5197, 0.0255, 0.4225], ["Si", 0.7232, 0.2306, 0.4218], ["Si", 0.4772, 0.4687, 0.4244], ["Si", 0.7689, 0.7682, 0.4241], ["Si", 0.1232, 0.3781, 0.3781], ["Si", 0.3686, 0.1306, 0.3845], ["Si", 0.1273, 0.8743, 0.3846], ["Si", 0.3806, 0.6218, 0.3827], ["Si", 0.6175, 0.3701, 0.3797], ["Si", 0.8751, 0.1248, 0.3828], ["Si", 0.6242, 0.8763, 0.3829], ["Si", 0.8709, 0.6274, 0.3805], ["Si", 0.9981, 0.2483, 0.3388], ["Si", 0.25, 0.001, 0.3408], ["Si", 0.0021, 0.7511, 0.3393], ["Si", 0.2526, 0.5034, 0.3381], ["Si", 0.4938, 0.2457, 0.3381], ["Si", 0.75, 0.9985, 0.3393], ["Si", 0.5013, 0.7506, 0.3399], ["Si", 0.7472, 0.4979, 0.3392], ["Si", 0.125, 0.125, 0.2966], ["Si", 0.375, 0.375, 0.2966], ["Si", 0.125, 0.625, 0.2966], ["Si", 0.375, 0.875, 0.2966], ["Si", 0.625, 0.125, 0.2966], ["Si", 0.875, 0.375, 0.2966], ["Si", 0.625, 0.625, 0.2966], ["Si", 0.875, 0.875, 0.2966], ["Si", 0.0, 0.0, 0.2542], ["Si", 0.25, 0.25, 0.2542], ["Si", 0.0, 0.5, 0.2542], ["Si", 0.25, 0.75, 0.2542], ["Si", 0.5, 0.0, 0.2542], ["Si", 0.75, 0.25, 0.2542], ["Si", 0.5, 0.5, 0.2542], ["Si", 0.75, 0.75, 0.2542], ["Si", 0.125, 0.375, 0.2119], ["Si", 0.375, 0.125, 0.2119], ["Si", 0.125, 0.875, 0.2119], ["Si", 0.375, 0.625, 0.2119], ["Si", 0.625, 0.375, 0.2119], ["Si", 0.875, 0.125, 0.2119], ["Si", 0.625, 0.875, 0.2119], ["Si", 0.875, 0.625, 0.2119], ["Si", 0.0, 0.25, 0.1695], ["Si", 0.25, 0.0, 0.1695], ["Si", 0.0, 0.75, 0.1695], ["Si", 0.25, 0.5, 0.1695], ["Si", 0.5, 0.25, 0.1695], ["Si", 0.75, 0.0, 0.1695], ["Si", 0.5, 0.75, 0.1695], ["Si", 0.75, 0.5, 0.1695], ["Si", 0.125, 0.125, 0.1271], ["Si", 0.375, 0.375, 0.1271], ["Si", 0.125, 0.625, 0.1271], ["Si", 0.375, 0.875, 0.1271], ["Si", 0.625, 0.125, 0.1271], ["Si", 0.875, 0.375, 0.1271], ["Si", 0.625, 0.625, 0.1271], ["Si", 0.875, 0.875, 0.1271], ["Si", 0.0042, 0.0013, 0.0829], ["Si", 0.2481, 0.2481, 0.0844], ["Si", 0.0011, 0.4996, 0.0845], ["Si", 0.2502, 0.7494, 0.0827], ["Si", 0.5022, 0.0003, 0.0859], ["Si", 0.7507, 0.2481, 0.0841], ["Si", 0.4998, 0.505, 0.085], ["Si", 0.7477, 0.7486, 0.0861], ["Si", 0.1235, 0.3725, 0.0409], ["Si", 0.3772, 0.122, 0.0436], ["Si", 0.1306, 0.878, 0.0383], ["Si", 0.3844, 0.631, 0.0395], ["Si", 0.6269, 0.3817, 0.044], ["Si", 0.8789, 0.1278, 0.0397], ["Si", 0.6241, 0.8728, 0.0442], ["Si", 0.871, 0.6249, 0.0441], ["Si", 0.9761, 0.2757, 0.9953], ["Si", 0.2842, 0.982, 0.9968], ["Si", 0.9711, 0.7711, 0.0036], ["Si", 0.2744, 0.4804, 0.0035], ["Si", 0.4814, 0.2747, 0.0059], ["Si", 0.7693, 0.9744, 0.0041], ["Si", 0.4943, 0.7753, 0.9956], ["Si", 0.7678, 0.4841, 0.0005], ["La", 0.4431, 0.8407, 0.6787], ["Ta", 0.8618, 0.4627, 0.5957], ["O", 0.751, 0.5914, 0.5711], ["O", 0.2451, 0.736, 0.5616], ["O", 0.5502, 0.5027, 0.4664], ["O", 0.8722, 0.382, 0.9888], ["O", 0.3689, 0.3669, 0.9874], ["O", 0.4944, 0.6713, 0.5511], ["O", 0.2178, 0.5274, 0.9589], ["O", 0.5297, 0.8657, 0.8281], ["O", 0.7441, 0.367, 0.6181], ["Ta", 0.1211, 0.6303, 0.9223], ["O", 0.1005, 0.8027, 0.7445], ["Ta", 0.0633, 0.3861, 0.6888], ["O", 0.4584, 0.1118, 0.8002], ["O", 0.638, 0.0127, 0.878], ["Ta", 0.5094, 0.2483, 0.7579], ["O", 0.0466, 0.5582, 0.7153], ["O", 0.906, 0.3829, 0.5479], ["O", 0.0119, 0.6958, 0.9613], ["O", 0.8191, 0.0737, 0.6276], ["O", 0.9572, 0.3199, 0.7253], ["La", 0.1383, 0.6, 0.5111], ["O", 0.314, 0.9633, 0.8568], ["O", 0.7684, 0.2305, 0.9092], ["Ta", 0.9693, 0.7126, 0.7297], ["O", 0.8735, 0.1136, 0.839], ["La", 0.8293, 0.2068, 0.7766], ["O", 0.8924, 0.0436, 0.5425], ["O", 0.2563, 0.7346, 0.8168], ["O", 0.9764, 0.4389, 0.6412], ["O", 0.1689, 0.2518, 0.4646], ["Ta", 0.2889, 0.1434, 0.6738], ["O", 0.0148, 0.026, 0.4718], ["O", 0.0304, 0.7564, 0.661], ["Ta", 0.7276, 0.9607, 0.7274], ["O", 0.1226, 0.4784, 0.8022], ["O", 0.1261, 0.6177, 0.4334], ["La", 0.8519, 0.9015, 0.8497], ["O", 0.7527, 0.7285, 0.8811], ["O", 0.0245, 0.7833, 0.5104], ["O", 0.3885, 0.8783, 0.9842], ["O", 0.2428, 0.4243, 0.7008], ["O", 0.1712, 0.0207, 0.6985], ["O", 0.7797, 0.8386, 0.6042], ["O", 0.0195, 0.2386, 0.9483], ["La", 0.977, 0.2475, 0.4896], ["O", 0.4894, 0.5883, 0.8899], ["O", 0.8677, 0.0643, 0.7179], ["O", 0.3911, 0.2729, 0.6517], ["O", 0.8686, 0.8715, 0.9881], ["O", 0.1459, 0.2073, 0.7877], ["O", 0.018, 0.6112, 0.5829], ["La", 0.7385, 0.5089, 0.4909], ["O", 0.7146, 0.533, 0.9565], ["Ta", 0.3642, 0.6099, 0.5863], ["Ta", 0.1332, 0.3241, 0.829], ["O", 0.625, 0.1262, 0.4375], ["O", 0.4163, 0.5992, 0.7067], ["O", 0.6969, 0.0265, 0.9625], ["Ta", 0.6497, 0.7393, 0.5814], ["O", 0.279, 0.7433, 0.4721], ["O", 0.568, 0.7324, 0.9546], ["O", 0.3987, 0.3705, 0.774], ["Ta", 0.0437, 0.9394, 0.5278], ["O", 0.1092, 0.1921, 0.8752], ["O", 0.6271, 0.8809, 0.5481], ["O", 0.7819, 0.2976, 0.4633], ["O", 0.245, 0.0571, 0.9558], ["O", 0.6239, 0.1064, 0.583], ["O", 0.9325, 0.0147, 0.9076], ["O", 0.4602, 0.965, 0.4634], ["O", 0.6157, 0.9726, 0.6797], ["O", 0.1326, 0.2381, 0.6637], ["O", 0.2853, 0.3477, 0.8595], ["O", 0.4411, 0.5023, 0.6268], ["Ta", 0.4737, 0.0264, 0.8495], ["O", 0.9743, 0.4742, 0.4673], ["La", 0.902, 0.549, 0.8451], ["O", 0.5457, 0.739, 0.6262], ["O", 0.6466, 0.1476, 0.731], ["La", 0.2543, 0.2419, 0.9254], ["La", 0.2511, 0.5847, 0.7599], ["O", 0.3683, 0.0211, 0.6442], ["Ta", 0.6449, 0.6227, 0.91], ["O", 0.5402, 0.2264, 0.962], ["La", 0.9829, 0.9779, 0.6652], ["Ta", 0.6358, 0.1339, 0.9223], ["Ta", 0.4971, 0.7722, 0.7812], ["La", 0.6214, 0.1871, 0.651], ["O", 0.3717, 0.1461, 0.7254], ["O", 0.0792, 0.9312, 0.8256], ["O", 0.2437, 0.7459, 0.908], ["Ta", 0.1067, 0.7332, 0.6097], ["O", 0.2824, 0.4977, 0.5559], ["O", 0.035, 0.732, 0.8732], ["O", 0.6138, 0.8037, 0.7404], ["O", 0.8698, 0.8749, 0.4354], ["O", 0.4762, 0.6097, 0.7941], ["O", 0.9522, 0.3345, 0.8393], ["O", 0.7418, 0.9787, 0.7847], ["La", 0.3917, 0.874, 0.5181], ["Ta", 0.4099, 0.4445, 0.6811], ["O", 0.2641, 0.6805, 0.6345], ["O", 0.0552, 0.8938, 0.5905], ["Ta", 0.1839, 0.8255, 0.8564], ["O", 0.7015, 0.4948, 0.8705], ["O", 0.2034, 0.9853, 0.5277], ["Ta", 0.9389, 0.1721, 0.8904], ["O", 0.9009, 0.6752, 0.7809], ["O", 0.8471, 0.8308, 0.7088], ["O", 0.7342, 0.6998, 0.4671], ["O", 0.3616, 0.3796, 0.4382], ["O", 0.471, 0.1609, 0.8897], ["La", 0.4967, 0.4374, 0.8415], ["O", 0.0638, 0.4982, 0.892], ["Ta", 0.7565, 0.0037, 0.5788], ["O", 0.6303, 0.3011, 0.7962], ["O", 0.5423, 0.3546, 0.7062], ["O", 0.3662, 0.8378, 0.7507], ["La", 0.2101, 0.0064, 0.7699]]}, "definitions": "The barrier for holes is the channel's valence edge less the insulator's, and that for electrons is the insulator's conduction edge less the channel's. By our own rule, the glass's valence edge passes over one filled level for every 20 anions, which in oxides usually puts it 0.2 to 0.7 eV under the highest, and with nitrogen can put it further. Its conduction edge passes over up to as many empty levels that are spread over fewer than ten atoms.", "run_times": ["r²SCAN and HSE06 on the channel's crystal in our DFT code (8 atoms): 26 s on 16 vCPUs (Intel Xeon).", "melt, quench and vibrations of the glass with PET-MAD, 6 runs (93 atoms): 1,301 to 1,402 s each on 4 vCPUs (AMD EPYC).", "r²SCAN relaxation of the glass in our DFT code, 6 runs (93 atoms): 274 to 782 s each on 16 vCPUs (AMD EPYC, Intel Xeon).", "levels of the glass in our DFT code, once with HSE06 and twice with dielectric-dependent PBE0, 6 runs (93 atoms): 253 to 1,895 s each on 16 vCPUs (AMD EPYC, Intel Xeon).", "melt and quench of the insulator on the channel with PET-MAD, 10 runs (209 atoms): 446 to 1,319 s each on 16 vCPUs (AMD EPYC, Intel Xeon).", "r²SCAN relaxation of the stack in our DFT code, 10 runs (209 atoms): 156 to 554 s each on 16 vCPUs (AMD EPYC, Intel Xeon)."]}